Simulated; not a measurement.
{"material": "P6₃/mmc NiAs(10-10) on Fm-3m LaS(100)", "family": "joints between two conductors", "design": {"substrate": "LaS", "film": "NiAs", "fit": 1}, "method": "One abrupt interface between two stoichiometric slabs in vacuum, at 0 K, with the film strained to the substrate. Indices are on the axes of each space group's standard setting. Each crystal was relaxed beforehand in r²SCAN+rVV10 in VASP. The learned potential PET-MAD ranked its faces and endings, and with D3 chose the arrangement, and but for magnetic metals and some other magnets set the film's thinning and inner displacements and each slab's far face, which DFT holds as they are. r²SCAN+rVV10 in our DFT code (PAW, 480 eV, dipole correction) relaxed up to 6 Å on each side of the interface, and the same atoms of each slab alone, for up to three pairs of endings. The values are those of the pair with the highest work of separation less the cost of its two cuts, which is the potential's less what the bare slabs gain in DFT.", "check_against_measurements": {"summary": "The works were compared with published values for 30 pairs. The 6 pairs of solid elements, whose values rest on estimated surface energies, were 0.27 J/m² off (root mean square), but the 24 of a metal on a carbide, nitride or boride, mostly measured as liquid drops and then raised by 28% (the median by which the solid metals' calculated surface energies exceed their liquids' measured surface tensions), were 1.3 J/m² too high on average, and their differences hardly beat predicting none (1.15 against 1.26 J/m²). The work functions of 41 faces, nearly all of elements, were 0.31 eV off, and 0.11 eV too low on average. Works between other compounds, and the distance, are unchecked. About a fifth of the library was added after this comparison: most of its magnets, ordered alloys and semimetals, every crystal of over 24 atoms, and those with Pr, Nd or a noble gas.", "properties": {"work of separation": {"bar": "missed, with an error in a change of 1.18 J/m², against a bar of 0.45 and 1.44 for predicting no change", "least_change_taken_as_resolved": "1.45 J/m²"}, "contact potential": {"bar": "missed, with an error in a change of 0.41 eV, against a bar of 0.30 and 0.82 for predicting no change", "least_change_taken_as_resolved": "0.45 eV"}}}, "warnings": ["Nothing tests how far the two crystals would react in time, or whether this interface could be grown. Other faces, endings or oxygen contents can give very different values."], "substrate": {"formula": "LaS", "space_group": "Fm-3m", "lattice_lengths_A": [5.866, 5.866, 5.866], "face": "(100)", "cells_in_the_ending": 1, "outer_planes_before_relaxing": "LaS, LaS at 2.9 Å", "on_the_relaxed_bare_face": "each element's outermost atom lies at a depth of 0.0 Å for S and 0.3 Å for La", "bare_work_function_eV": 1.99}, "film": {"formula": "NiAs", "space_group": "P6_3/mmc", "lattice_lengths_A": [3.593, 3.593, 4.999], "face": "(10-10)", "cells_in_the_ending": 1, "outer_planes_before_relaxing": "As, Ni₂ at 1.0 Å, As at 2.1 Å", "on_the_relaxed_bare_face": "each element's outermost atom lies at a depth of 0.0 Å for As and 1.1 Å for Ni", "note": "The lattice lengths are the unstrained crystal's, and the bare levels the strained film's.", "bare_work_function_eV": 5.06}, "fit": "6 cells of NiAs(10-10) on 6 of LaS(100), with [1-21-3] along [001], in 103.2 Å² and 144 atoms; the film is strained by +0.6% and −4.8% in the plane and +2.4% along its normal", "values": {"work_of_separation_J_per_m2": 1.8, "shortest_distance_across_A": 2.9, "contact_potential_eV": 3.07}, "standard_errors": {}, "definitions": {"work_of_separation_J_per_m2": "The energy to part the interface into two relaxed slabs, with the film still strained.", "shortest_distance_across_A": "The shortest distance between an atom of the substrate and one of the film.", "contact_potential_eV": "The film's work function less the substrate's, on the bare faces that join."}, "search": ["the learned potential PET-MAD, with D3's dispersion, relaxed 32 placings, and has a work of separation of 1.89 J/m² for this one", "LaS ends, before relaxing and in one cell of its face, in LaS, LaS at 2.9 Å", "NiAs ends, before relaxing and in one cell of its face, in As, Ni₂ at 1.0 Å, As at 2.1 Å"], "other_endings": [], "bonding": "shortest distance across 2.90 Å (As–La, the film's atom first); contacts within 1.17 times their covalent radii and 0.7 Å of both atoms' shortest: As–La 11.6 per nm² at 2.90–3.55 Å, Ni–La 5.8 per nm² at 3.47–3.53 Å", "structure": {"cell_A": [[4.148, 4.148, 0.0], [-12.443, 12.443, 0.0], [0.0, 0.0, 38.4]], "symbols": "La S La S La S La S La S La S La S La S La S La S La S La S La S La S La S La S La S La S La S La S La S La S La S La S As Ni Ni As As Ni Ni As As Ni Ni As As Ni Ni As As Ni Ni As As Ni Ni As As Ni Ni As As Ni Ni As As Ni Ni As As Ni Ni As As Ni Ni As As Ni Ni As As Ni Ni As As Ni Ni As As Ni Ni As As Ni Ni As As Ni Ni As As Ni Ni As As Ni Ni As As Ni Ni As As Ni Ni As As Ni Ni As As Ni Ni As As Ni Ni As", "substrate_atoms": 48, "positions_from_the_learned_potential_A": [[-6.22, 10.38, 7.92], [-8.3, 8.3, 7.68], [-8.3, 8.3, 10.72], [-6.22, 10.37, 10.73], [-6.25, 10.34, 13.62], [-4.18, 12.41, 13.77], [-4.17, 12.27, 16.99], [-6.38, 10.31, 16.46], [-10.37, 10.38, 7.92], [-8.3, 12.45, 7.68], [-8.3, 12.45, 10.72], [-10.37, 10.37, 10.73], [-10.37, 10.38, 13.65], [-8.29, 12.44, 13.75], [-8.2, 12.47, 17.26], [-10.4, 10.45, 16.43], [-2.08, 6.23, 7.92], [-4.15, 4.15, 7.68], [-4.15, 4.15, 10.72], [-2.08, 6.23, 10.73], [-2.05, 6.25, 13.6], [-4.12, 4.17, 13.75], [-4.09, 4.27, 16.93], [-1.97, 6.3, 16.45], [-6.22, 6.23, 7.92], [-4.15, 8.3, 7.68], [-4.15, 8.3, 10.72], [-6.22, 6.23, 10.73], [-2.09, 10.36, 13.6], [-4.17, 8.28, 13.75], [-4.18, 8.2, 16.93], [-2.13, 10.31, 16.44], [2.07, 2.08, 7.92], [-0.0, 0.01, 7.68], [-0.0, 0.0, 10.72], [2.07, 2.08, 10.73], [-10.36, 14.52, 13.66], [0.01, 0.01, 13.73], [4.08, 4.13, 17.34], [-10.32, 14.47, 16.44], [-2.08, 2.08, 7.92], [-0.0, 4.15, 7.68], [-0.0, 4.15, 10.72], [-2.08, 2.08, 10.73], [-2.03, 2.1, 13.63], [0.04, 4.18, 13.78], [0.03, 4.3, 17.04], [-1.9, 2.11, 16.45], [-2.0, 8.34, 30.72], [-3.53, 9.93, 29.62], [-5.3, 6.06, 29.62], [-4.41, 8.0, 28.73], [-2.34, 10.07, 27.61], [-3.9, 11.62, 26.58], [-5.62, 7.83, 26.58], [-4.07, 6.27, 25.5], [-1.99, 8.34, 24.5], [-3.53, 9.9, 23.41], [-5.27, 6.1, 23.41], [-4.41, 8.0, 22.34], [-2.34, 10.1, 21.23], [-3.2, 8.15, 20.3], [-0.78, 8.53, 20.32], [-4.08, 6.26, 19.23], [-6.84, 7.65, 30.72], [-8.37, 9.24, 29.62], [-5.99, 9.51, 29.62], [-5.11, 11.45, 28.73], [-7.18, 9.38, 27.61], [-8.74, 10.93, 26.58], [-6.31, 11.28, 26.58], [-4.76, 9.72, 25.5], [-6.83, 7.65, 24.5], [-8.38, 9.21, 23.44], [-5.96, 9.54, 23.43], [-5.1, 11.46, 22.41], [-7.18, 9.4, 21.32], [-3.92, 11.68, 20.37], [-5.63, 7.91, 20.27], [-4.66, 9.83, 19.26], [-8.22, 14.56, 30.72], [2.69, 3.71, 29.62], [-11.52, 12.28, 29.62], [-10.64, 14.22, 28.73], [-8.56, 16.29, 27.61], [2.32, 5.4, 26.58], [0.6, 1.61, 26.58], [-10.29, 12.49, 25.5], [-8.21, 14.56, 24.5], [2.67, 3.68, 23.44], [-11.5, 12.32, 23.45], [-10.64, 14.22, 22.4], [-8.56, 16.3, 21.34], [-9.4, 14.36, 20.37], [-7.03, 14.76, 20.38], [-10.3, 12.49, 19.31], [-7.53, 11.11, 30.72], [-9.06, 12.7, 29.62], [-6.68, 12.97, 29.62], [-9.94, 10.76, 28.73], [-7.87, 12.83, 27.61], [-9.43, 14.39, 26.58], [-7.0, 14.74, 26.58], [-5.45, 13.18, 25.5], [-7.52, 11.11, 24.5], [-9.08, 12.66, 23.45], [-6.66, 13.0, 23.44], [-9.94, 10.76, 22.4], [-7.88, 12.82, 21.34], [-8.76, 10.92, 20.35], [-6.32, 11.3, 20.39], [-5.59, 13.21, 19.29], [-0.61, 1.43, 30.72], [-2.15, 3.02, 29.62], [0.23, 3.29, 29.62], [1.12, 5.23, 28.73], [-0.96, 3.16, 27.61], [-2.52, 4.71, 26.58], [-0.09, 5.06, 26.58], [1.46, 3.5, 25.5], [-0.61, 1.43, 24.5], [-2.17, 2.99, 23.43], [0.24, 3.33, 23.45], [1.11, 5.23, 22.42], [-0.96, 3.14, 21.33], [2.33, 5.38, 20.41], [0.61, 1.62, 20.34], [1.61, 3.49, 19.3], [-1.3, 4.89, 30.72], [-2.84, 6.48, 29.62], [-0.46, 6.75, 29.62], [-3.72, 4.54, 28.73], [-1.65, 6.61, 27.61], [-3.21, 8.17, 26.58], [-0.78, 8.52, 26.58], [0.77, 6.96, 25.5], [-1.3, 4.89, 24.5], [-2.86, 6.44, 23.41], [-0.45, 6.8, 23.41], [-3.7, 4.54, 22.34], [-1.66, 6.58, 21.23], [-2.5, 4.62, 20.26], [-0.06, 5.0, 20.38], [0.67, 6.85, 19.27]], "relaxed_positions_A": [[-6.22, 10.38, 7.92], [-8.3, 8.3, 7.68], [-8.3, 8.3, 10.72], [-6.22, 10.37, 10.73], [-6.25, 10.36, 13.61], [-4.17, 12.42, 13.78], [-4.16, 12.32, 16.98], [-6.34, 10.34, 16.44], [-10.37, 10.38, 7.92], [-8.3, 12.45, 7.68], [-8.3, 12.45, 10.72], [-10.37, 10.37, 10.73], [-10.37, 10.38, 13.64], [-8.29, 12.44, 13.75], [-8.21, 12.48, 17.29], [-10.38, 10.43, 16.44], [-2.08, 6.23, 7.92], [-4.15, 4.15, 7.68], [-4.15, 4.15, 10.72], [-2.08, 6.23, 10.73], [-2.04, 6.24, 13.6], [-4.12, 4.17, 13.77], [-4.09, 4.26, 16.93], [-1.96, 6.28, 16.43], [-6.22, 6.23, 7.92], [-4.15, 8.3, 7.68], [-4.15, 8.3, 10.72], [-6.22, 6.23, 10.73], [-2.08, 10.36, 13.6], [-4.16, 8.28, 13.77], [-4.17, 8.21, 16.92], [-2.13, 10.32, 16.43], [2.07, 2.08, 7.92], [-0.0, 0.01, 7.68], [0.0, 0.0, 10.72], [2.07, 2.08, 10.73], [-10.35, 14.52, 13.65], [0.01, 0.01, 13.74], [4.1, 4.12, 17.35], [-10.34, 14.47, 16.45], [-2.08, 2.08, 7.92], [-0.0, 4.15, 7.68], [0.0, 4.15, 10.72], [-2.08, 2.08, 10.73], [-2.04, 2.09, 13.62], [0.03, 4.17, 13.79], [0.03, 4.25, 17.0], [-1.93, 2.09, 16.44], [-2.0, 8.34, 30.77], [-3.53, 9.93, 29.66], [-5.31, 6.06, 29.66], [-4.42, 8.0, 28.78], [-2.34, 10.07, 27.66], [-3.9, 11.62, 26.62], [-5.63, 7.83, 26.63], [-4.07, 6.27, 25.54], [-2.0, 8.34, 24.55], [-3.54, 9.9, 23.44], [-5.28, 6.11, 23.45], [-4.42, 8.0, 22.36], [-2.34, 10.09, 21.27], [-3.21, 8.14, 20.32], [-0.79, 8.54, 20.34], [-4.08, 6.26, 19.24], [-6.84, 7.65, 30.77], [-8.37, 9.24, 29.66], [-6.0, 9.52, 29.66], [-5.11, 11.45, 28.78], [-7.18, 9.38, 27.66], [-8.74, 10.93, 26.62], [-6.32, 11.28, 26.63], [-4.76, 9.72, 25.54], [-6.84, 7.65, 24.55], [-8.39, 9.22, 23.48], [-5.96, 9.54, 23.46], [-5.1, 11.46, 22.43], [-7.18, 9.38, 21.35], [-3.93, 11.67, 20.4], [-5.63, 7.9, 20.27], [-4.65, 9.81, 19.29], [-8.22, 14.56, 30.77], [2.69, 3.71, 29.66], [-11.53, 12.28, 29.66], [-10.64, 14.22, 28.78], [-8.57, 16.29, 27.66], [2.32, 5.4, 26.62], [0.6, 1.61, 26.63], [-10.29, 12.49, 25.54], [-8.22, 14.56, 24.55], [2.66, 3.69, 23.47], [-11.5, 12.32, 23.48], [-10.64, 14.22, 22.4], [-8.56, 16.31, 21.36], [-9.41, 14.36, 20.37], [-7.04, 14.77, 20.39], [-10.31, 12.49, 19.35], [-7.53, 11.11, 30.77], [-9.06, 12.7, 29.66], [-6.69, 12.97, 29.66], [-9.95, 10.76, 28.78], [-7.88, 12.83, 27.66], [-9.43, 14.39, 26.62], [-7.01, 14.74, 26.63], [-5.46, 13.18, 25.54], [-7.53, 11.11, 24.55], [-9.08, 12.66, 23.48], [-6.66, 13.0, 23.47], [-9.95, 10.76, 22.41], [-7.88, 12.81, 21.36], [-8.75, 10.9, 20.34], [-6.31, 11.28, 20.41], [-5.64, 13.2, 19.32], [-0.62, 1.43, 30.77], [-2.15, 3.02, 29.66], [0.22, 3.29, 29.66], [1.11, 5.23, 28.78], [-0.96, 3.16, 27.66], [-2.52, 4.71, 26.62], [-0.1, 5.06, 26.63], [1.46, 3.5, 25.54], [-0.62, 1.43, 24.55], [-2.18, 2.99, 23.46], [0.25, 3.32, 23.48], [1.1, 5.22, 22.44], [-0.97, 3.15, 21.36], [2.32, 5.4, 20.42], [0.59, 1.64, 20.33], [1.62, 3.49, 19.31], [-1.31, 4.89, 30.77], [-2.84, 6.48, 29.66], [-0.47, 6.75, 29.66], [-3.73, 4.54, 28.78], [-1.65, 6.61, 27.66], [-3.21, 8.17, 26.62], [-0.79, 8.52, 26.63], [0.77, 6.96, 25.54], [-1.31, 4.89, 24.55], [-2.86, 6.43, 23.45], [-0.46, 6.79, 23.44], [-3.72, 4.54, 22.37], [-1.66, 6.59, 21.27], [-2.52, 4.64, 20.27], [-0.07, 5.01, 20.4], [0.65, 6.87, 19.31]], "largest_force_eV_per_A": 0.023}, "run_times": ["structure search with the learned potential PET-MAD and D3 (144 atoms): 159 s on 16 vCPUs (Intel Xeon).", "r²SCAN+rVV10 relaxation of a slab in our DFT code, 3 runs (48 to 144 atoms): 139 to 925 s each on 16 vCPUs (Intel Xeon).", "r²SCAN+rVV10 single point of a slab in our DFT code, 3 runs (48 to 144 atoms): 98 to 849 s each on 16 vCPUs (Intel Xeon)."]}